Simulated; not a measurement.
{"formula": "Cu2CoSnS4", "space_group": "I-42m", "property": "relaxed structure and ground state", "method": {"name": "PBE", "program": "dft", "in_general": "The crystal is relaxed with density functional theory in a plane-wave PAW code, using PBE, a GGA functional, with spin. DFT starts from a learned potential's guess (PET-MAD or PET-OMat) where that lies near the starting structure, and from the starting structure too where the guess goes far. A few collinear magnetic orders are tried wherever a moment survives, and the relaxation keeps the starting symmetry unless such an order lowers it. All this is at 0 K, for perfectly ordered crystals, without zero-point energy, spin–orbit coupling, a Hubbard U or long-range dispersion forces."}, "caution": "Some of these results are doubtful; see the notes after them.", "structure": {"cell": {"a": 5.414, "c": 10.729}, "sites": [["Cu", "4d", 0, 0.5, 0.25], ["Co", "2a", 0, 0, 0], ["Sn", "2b", 0, 0, 0.5], ["S", "8i", 0.2308, 0.2308, 0.1312]], "relaxed_in": "PBE", "starting_structure": "a measured one from the Crystallography Open Database", "before_relaxation": {"space_group": "I-42m", "cell": {"a": 5.396, "c": 10.789}, "sites": [["Cu", "4d", 0, 0.5, 0.25], ["Co", "2a", 0, 0, 0], ["Sn", "2b", 0, 0, 0.5], ["S", "8i", 0.2421, 0.2421, 0.1332]]}}, "values": {"volume_Å3_per_atom": 19.65, "density_g_per_cm3": 4.57, "formation_energy_eV_per_atom": -0.327, "band_gap_eV": 0.12, "least_direct_gap_eV": 0.16, "magnetic_order": "antiferromagnetic", "net_spin_moment_μB_per_formula_unit": 0.0, "largest_atomic_spin_moment_μB": 1.94}, "measured": ["Measured at an unlisted temperature: a = 5.396 Å and c = 10.789 Å (Gulay et al., Journal of Alloys and Compounds 377, 306, 2004; COD 1533607). The relaxed volume is 0.1% larger. In the measured cell, the relaxed fractional coordinates put every atom within 0.09 Å of its measured place."], "notes_on_the_results": {"notes": ["Relaxed Cu₂CoSnS₄: space group I-42m, 8 atoms in the primitive cell, 19.65 Å³ per atom, 4.57 g/cm³", "Neighbours: Cu has 4 S at 2.30 Å [CuS₄ tetrahedron]. Co has 4 S at 2.26 Å [CoS₄ tetrahedron, angles 103 to 113°]. Sn has 4 S at 2.50 Å [SnS₄ tetrahedron]. S has 1 Co at 2.26 Å, 2 Cu at 2.30 Å and 1 Sn at 2.50 Å. The shortest Cu–Co distance is 3.81 Å, Cu–Sn 3.81 Å, Cu–Cu 3.83 Å and Co–Sn 3.83 Å.", "Formation energy: −0.327 eV per atom, from fcc Cu (space group Fm-3m), ferromagnetic hcp Co (space group P6_3/mmc), grey Sn (space group Fd-3m) and orthorhombic S₈ (space group Fddd).", "Magnetism: antiferromagnetic, with no net moment. Spins are opposed in half of the Co–Co pairs at 5.41 Å and in half at 6.59 Å. The spins form alternating (101) layers, 4.8 Å apart. The moments within atomic spheres, whose radii are about 0.4 of each atom's shortest bond and so grow with it, are Cu ±0.04, Co ±1.94, S ±0.05 μB.", "This is the lowest state found from five collinear starts. On the structure relaxed from parallel spins, rougher runs with fewer k-points give the states these energies in meV per Co, by the share of Co–Co pairs that are opposed: this order (half at 5.43 Å and half at 6.59 Å), −53; none at 5.43 Å and all at 6.59 Å, −48; all at 5.43 Å and half at 6.59 Å, −33; parallel, 0. With each relaxed and with the full k-points, this state lies 56 meV per Co below parallel spins. The list leaves out the state without moments, which lies at +542.", "By our own fit to the orders' energies, the couplings compete. So a non-collinear order, which this search leaves out, is likely to be lower.", "This order shifts atoms by up to 0.01 Å, which is averaged out in the structure above.", "Band gap (PBE): 0.12 eV, indirect. The least direct gap is 0.16 eV. That is in the zone of the magnetic cell, which is twice as large as the crystal's primitive cell and folds its bands."]}, "run_times": {"this_calculation": ["PBE single point, 8 runs: from 5 s (8 atoms, 75 k-points, spin-polarised) to 50 s (16 atoms, 100 k-points, spin-polarised, light settings) on 4 vCPUs, summing to 2.8 min.", "PBE single point, 4 runs (16 atoms, spin-polarised): from 13 s (128 k-points, light settings) to 39 s (300 k-points) on 16 vCPUs, summing to 87 s.", "PBE relaxation (8 atoms, 245 k-points, spin-polarised, 5 steps): 29 s on 4 vCPUs (AMD EPYC).", "PBE relaxation, 2 runs (16 atoms, spin-polarised, 5 steps): 17 s (64 k-points) and 27 s (300 k-points) on 16 vCPUs.", "PBE single point with band energies, 3 runs (16 atoms, 300 k-points, spin-polarised): from 24 s (bands at 15 k-points) to 40 s (bands at 43 k-points) on 16 vCPUs, summing to 1.7 min.", "Together these used 76 vCPU-minutes."]}}